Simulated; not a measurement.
{"step": "N2* → 2 N*", "face": "W(110)", "about": "Part of a network of reactions for the thermal atomic layer deposition of W on itself. The slab was cut from the crystal at rev-vdW-DF2's lattice (a = 3.172 Å), and is 6.7 Å thick, with its lowest 50% of atoms held. In rev-vdW-DF2's tests of this slab with Cl, CO and an adatom, a finer k-mesh than the energies' moved an energy of adsorption by up to 0.04 eV (2.1%), a wider cell (where the site was the same) by 0.010 eV (0.5%), and more held layers by 0.02 eV (0.8%), where the percentages are of those energies' mean size.", "method": "Plane-wave PAW DFT in our DFT code. rev-vdW-DF2 made the structures and vibrations, from starts that learned potentials proposed, and r²SCAN+rVV10, optB88-vdW and RPBE are single points on those structures. optB88-vdW is close kin to rev-vdW-DF2, so their agreement shows little, and RPBE has no dispersion, so it binds large fragments too weakly. A star marks what is adsorbed. Each fragment is alone in its cell on a clean face, where a film that grows is crowded and rough. Energies are electronic, with no zero-point energy unless they say so. The slab is W64, with its lowest 32 atoms held, in a cell of 1.14 nm² by 20 Å, with a dipole correction. Its k-mesh is 3×3 for structures and 3×3 for energies, which are extrapolated from a Gaussian smearing of 0.2 eV. Each energy had a search for lower electronic states. rev-vdW-DF2's also tested for a magnet, and the other methods have spin only where it found one. Wavenumbers are with the slab held still, so by the reduced mass the stretch of a bond to one of its atoms is too low, by up to about half where that atom is much the lighter. Reactants and products are each at their lowest found, and apart, from runs that aren't among those timed here. Free molecules and solids were relaxed in rev-vdW-DF2 too, in cells and meshes of their own, and each method has one cutoff for them and the slab. Atoms count as bonded within 1.22 times the sum of their covalent radii plus 0.1 Å, and hollows of different stacking aren't told apart.", "search": "The learned potential PET-MAD began 18 scans and 40 guesses with the bonds half made, and refined the lowest, which it also tried at 24 other places. Another learned potential climbed from 32 copies of the lowest tops. DFT tried 1 of the lowest paths, and a lower one may exist. Moves between sites and conformers are taken to be faster than the step. One calculator jumped between all these structures, which is the likely cause of any warning on its trajectory's energy.", "known_errors": ["Against 15 barriers of small molecules on Ru, Rh, Ir and NiAl, derived from measurements (three are those of functionals that match molecular beams, one of them RPBE), the mean absolute error was 0.41 eV (46% of the mean size) in rev-vdW-DF2, 0.50 (55%) in r²SCAN+rVV10, 0.35 (39%) in optB88-vdW and 0.16 (18%) in RPBE. On average rev-vdW-DF2 put the 7 from the gas 0.56 eV (77%) too low, the 5 splittings on the surface 0.29 eV (31%) too low and the 3 recombinations 0.28 eV (22%) too high. In rev-vdW-DF2, 29 differences between them of over 0.2 eV (0.87 on average) were 58% off, and 86% had the right sign. So rev-vdW-DF2 missed our pass mark (0.2 eV and 25%, with differences under 50% off and 85% right in sign). RPBE met it. Trends between faces are barely tested. No measured case had a halogen, a precursor or a large ligand, or was on Mo or a silicide.", "A random 162 steps were searched again on PET-MAD alone, about three times as hard and from another seed. In rev-vdW-DF2 its top was over 0.1 eV lower (about 14% of a typical barrier) in 24, and that much higher in 11. Only 10 of the lower ones were converged saddles that lead to the products, and those were at most 0.5 eV lower.", "As a test of the program alone, VASP made r²SCAN+rVV10 single points on the same structures for 1099 steps of smaller fragments without spin. Its barriers differed from our DFT code's by a mean 0.004 eV (0.6% of their mean size), and by at most 0.03."], "outcome": "The top is a saddle that was converged on DFT's forces, with a negative curvature along its mode. DFT relaxations from its two sides gave the structures before and after it. Those could stop at 0.05 eV/Å, so either may be a shelf and no true minimum.", "top_above_the_reactants_eV": {"rev-vdW-DF2": 0.35, "r²SCAN+rVV10": 0.43, "optB88-vdW": 0.29, "RPBE": 0.34, "range": "0.14 eV, 40% of their mean size (0.14 eV without RPBE)"}, "top_above_the_free_molecule_eV": {"rev-vdW-DF2": -1.35, "r²SCAN+rVV10": -1.6, "optB88-vdW": -1.26, "RPBE": -0.56, "range": "1.04 eV, 87% of their mean size (0.34 eV without RPBE)", "signs": "agree"}, "reaction_energy_eV": {"rev-vdW-DF2": -2.17, "r²SCAN+rVV10": -2.31, "optB88-vdW": -2.24, "RPBE": -2.15, "range": "0.16 eV, 7% of their mean size (0.14 eV without RPBE)", "signs": "agree"}, "rates": {"about": "By transition-state theory, at kT/h over the highest in free energy of the top and the two sides, with no tunnelling, diffusion or count of equivalent paths. Where two fragments meet, a constant is per site, and is to be multiplied by both coverages. The adsorbate's atoms vibrate harmonically on a rigid slab, with imaginary modes and those under 50 cm⁻¹ raised to that, which understates the entropy of what is loosely bound.", "°C": [200, 300, 400], "forward": {"rev-vdW-DF2_zero_point_change_to_the_top_eV": -0.04, "rev-vdW-DF2_prefactor_over_the_top_at_300_°C_per_s": "1.2e+13", "log10_rate_constant_per_s": {"rev-vdW-DF2": [9.7, 10.3, 10.7], "r²SCAN+rVV10": [8.9, 9.7, 10.2], "optB88-vdW": [10.3, 10.8, 11.2], "RPBE": [9.8, 10.4, 10.9], "range": [1.4, 1.1, 1.0], "range_without_RPBE": [1.4, 1.1, 1.0]}}, "backward": {"rev-vdW-DF2_zero_point_change_to_the_top_eV": -0.03, "rev-vdW-DF2_prefactor_over_the_top_at_300_°C_per_s": "1.7e+13", "log10_rate_constant_per_s": {"rev-vdW-DF2": [-13.3, -8.6, -5.3], "r²SCAN+rVV10": [-15.6, -10.5, -7.0], "optB88-vdW": [-13.5, -8.8, -5.5], "RPBE": [-13.0, -8.3, -5.1], "range": [2.6, 2.2, 1.9], "range_without_RPBE": [2.3, 1.9, 1.7]}}, "from_the_gas": {"about": "Of an ideal gas that is trapped at every collision, and then either leaves or takes this step, on 15 sites a nm².", "collisions_per_site_and_s_at_10_Pa": [15000.0, 14000.0, 13000.0], "log10_chance_per_collision": {"rev-vdW-DF2": [0.0, 0.0, 0.0], "r²SCAN+rVV10": [0.0, 0.0, 0.0], "optB88-vdW": [0.0, 0.0, 0.0], "RPBE": [0.0, 0.0, 0.0], "range": [0.0, 0.0, 0.0], "range_without_RPBE": [0.0, 0.0, 0.0]}}}, "in_rev-vdW-DF2": {"apart": {"N2*": "N to 3 W (×2)", "N*": "N to 3 W"}, "along_the_path": {"before": {"eV_against_the_top_on_the_structures_mesh": -0.36, "parting_N1–N2_Å": 1.34, "bonded": "N to 3 W (×2)"}, "top": {"eV_against_the_top_on_the_structures_mesh": 0.0, "parting_N1–N2_Å": 1.79, "bonded": "N to 3 W (×2)"}, "after": {"eV_against_the_top_on_the_structures_mesh": -2.63, "parting_N1–N2_Å": 4.73, "bonded": "N to 3 W (×2)"}}, "at_the_top": {"bonds_to_the_slab_Å": {"N1–W(s)": [1.98, 2.01, 2.52], "N2–W(s)": [1.98, 2.01, 2.53]}, "own_bonds_Å": {"N1–N2": 1.79}, "bader_charge_e": -1.87, "bader_charges_e": {"N1": -0.94, "N2": -0.93}, "work_function_eV": {"clean": 5.02, "with_it": 5.21}, "d_band_centre_of_the_bonded_atoms_when_clean_eV": 0.0, "largest_move_of_a_slab_atom_Å": 0.09, "wavenumbers_cm-1": "473i 77 418 450 537 572", "structure_Å": "N1 0.00 0.00 1.34; N2 0.87 -1.56 1.35; W(s) -1.46 0.51 0.06; W(s) -0.52 -2.10 0.05; W(s) 1.39 0.55 0.05; W(s) 2.33 -2.06 0.06"}}, "notes": ["No barrier was sought between the gas and its adsorbed state."], "run_times": ["a search for a fragment's poses with the learned potential PET-MAD (66 atoms): 57 s on 16 vCPUs (AMD EPYC).", "a search for a step's saddles with the learned potential PET-MAD (66 atoms): 183 s on 16 vCPUs (AMD EPYC).", "rev-vdW-DF2 search for a saddle and its ends in our DFT code, with the learned potential PET-MAD choosing the steps (66 atoms): 733 s on 16 vCPUs (AMD EPYC).", "rev-vdW-DF2 relaxation of a slab in our DFT code (64 atoms): 78 s on 16 vCPUs (Intel Xeon).", "rev-vdW-DF2 single point on a slab in our DFT code, with a search for lower electronic states, 3 runs (64 to 66 atoms): 62 to 666 s each on 16 vCPUs (AMD EPYC, Intel Xeon).", "r²SCAN+rVV10 single point on a slab in our DFT code, with a search for lower electronic states, 2 runs (64 to 66 atoms): 114 to 130 s each on 16 vCPUs (AMD EPYC).", "optB88-vdW single point on a slab in our DFT code, with a search for lower electronic states, 2 runs (64 to 66 atoms): 36 to 53 s each on 16 vCPUs (AMD EPYC, Intel Xeon).", "RPBE single point on a slab in our DFT code, with a search for lower electronic states, 2 runs (64 to 66 atoms): 32 to 88 s each on 16 vCPUs (Intel Xeon).", "searches for saddles and their ends with a learned potential, and not DFT (66 atoms): 9 s on one shared H100.", "rev-vdW-DF2 force constants of an adsorbate by finite differences in our DFT code (66 atoms): 537 s on 16 vCPUs (Intel Xeon)."]}